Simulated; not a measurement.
{"formula": "La4In5Ge2", "space_group": "P2/m", "property": "electric field gradients and quadrupole couplings", "method": {"name": "r²SCAN", "program": "dft", "known_error": "In our tests on 74 crystals, 83 quadrupole couplings of various elements lay typically 10% from the measured ones, and within 25% four times in five, though small ones can be far off."}, "notes": ["The gradients are for atoms at rest. Vzz is the tensor's principal value of largest size. A coupling is the size of eQVzz/h, for the isotope's tabulated quadrupole moment Q (Stone, IAEA, INDC(NDS)-0833, 2021). A site's number counts its element's sites in the structure's order.", "Spin–orbit coupling is left out, which can move the gradients at and beside In. In our tests it moved some heavy elements' by next to nothing, and Bi's in Bi₂Se₃ by over half."], "caution": "Some of these results are doubtful; see the notes after them.", "values": {"sites": {"La1": {"Vzz_1e21_V_per_m2": 2.05, "asymmetry": 0.93, "isotope": "139La", "quadrupole_coupling_size_MHz": 10.2, "highest_NQR_line_MHz": 1.98}, "La2": {"Vzz_1e21_V_per_m2": -2.11, "asymmetry": 0.64, "isotope": "139La", "quadrupole_coupling_size_MHz": 10.5, "highest_NQR_line_MHz": 2.15}, "In1": {"Vzz_1e21_V_per_m2": 12.8, "asymmetry": 0.37, "Vzz_axis": "at 41° to its shortest bond (to In)", "isotope": "115In", "quadrupole_coupling_size_MHz": 240, "highest_NQR_line_MHz": 39.5}, "In2": {"Vzz_1e21_V_per_m2": -10.7, "asymmetry": 0.81, "Vzz_axis": "along b", "isotope": "115In", "quadrupole_coupling_size_MHz": 200, "highest_NQR_line_MHz": 31.5}, "In3": {"Vzz_1e21_V_per_m2": -11.3, "asymmetry": 0.53, "Vzz_axis": "along b", "isotope": "115In", "quadrupole_coupling_size_MHz": 210, "highest_NQR_line_MHz": 34.2}, "Ge": {"Vzz_1e21_V_per_m2": -10.0, "asymmetry": 0.3, "isotope": "73Ge", "quadrupole_coupling_size_MHz": 47.4, "highest_NQR_line_MHz": 7.85}}}, "structure": {"cell": {"a": 7.661, "b": 4.633, "c": 8.865, "beta": 92.08}, "sites": [["La", "2m", 0.2646, 0, 0.595], ["La", "2m", 0.2903, 0, 0.1413], ["In", "1b", 0, 0.5, 0], ["In", "2n", 0.0508, 0.5, 0.3384], ["In", "2n", 0.3648, 0.5, 0.8715], ["Ge", "2n", 0.4197, 0.5, 0.3742]], "relaxed_in": "r²SCAN", "starting_structure": "a calculated one from the Alexandria database"}, "ground_state": {"method": "r²SCAN", "program": "dft", "energy_above_hull_meV_per_atom": 68, "magnetic_order": "none"}, "notes_on_the_results": {"notes": ["By Löwdin's projections, In1's p orbital along the axis of Vzz holds 0.58 electrons, and the two across it 0.77 each on average; In2's p orbital along the axis of Vzz holds 0.85 electrons, and the two across it 0.64 each on average; In3's p orbital along the axis of Vzz holds 0.87 electrons, and the two across it 0.65 each on average. These counts move charge from anions to cations, so they compare only between sites with like neighbours, and to about 0.03 electron. In our tests such counts followed large changes of a gradient, but not always those of about 10%.", "At La1, La2 and Ge, a coarser mesh of k-points may change the gradient by up to a quarter, or by 0.04 × 10²¹ V/m² where it is small.", "Where the asymmetry is near 1, Vzz's sign and axis say little."]}, "run_times": {"this_property": ["r²SCAN single point with electric field gradients, 2 runs (11 atoms): 19 s (280 k-points) and 26 s (600 k-points) on 16 vCPUs.", "r²SCAN single point (11 atoms, 280 k-points): 13 s on 16 vCPUs (AMD EPYC).", "Together these used 15 vCPU-minutes."]}}